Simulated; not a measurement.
{"formula": "CeZn2Ga2", "space_group": "I4/mmm", "property": "plasma frequency and Fermi velocity", "method": {"name": "r²SCAN", "program": "The DFT code and BoltzTraP2 26.3.1", "known_error": "In our tests on 28 metals, its plasma frequencies missed the measured ones by 13% in the median and were mostly too high, most of all in the magnets Fe and FeSn, at 1.7 and 2.6 times the measured."}, "notes": ["BoltzTraP2 interpolated the bands from 1184 irreducible k-points. The sums over the Fermi surface are at 300 K, without spin–orbit coupling, averaged over magnetic domains. The plasma frequency is Drude's, unscreened. All electrons are taken to have one mean free path λ, which isn't calculated. Correlations that make electrons heavier are left out.", "These are the figures of the magnetic order that is given, and can change much with that order.", "Where Ce's 4f states lie at the Fermi level, their correlation can make the real velocity and plasma frequency far lower.", "The remaining notes are on the crystal's structure and ground state.", "r²SCAN leaves the 4f electron of trivalent Ce at the Fermi level, which can make an insulator a metal. A partly filled 4f shell has several states in r²SCAN, and a calculation can end in one that is up to 0.1 eV per atom above the lowest.", "r²SCAN can give a metal moments that are too large, or that the real one lacks, and can choose the wrong order."], "values": {"plasma_frequency_eV": 4.5, "rms_fermi_velocity_1e5_m_per_s": 6.08, "resistivity_times_mean_free_path_1e-16_ohm_m2": 15.6, "lowest_plasma_frequency_eV": 4.0, "highest_plasma_frequency_eV": 4.74, "resistivity_times_mean_free_path_along_best_axis_1e-16_ohm_m2": 14.8, "resistivity_times_mean_free_path_along_worst_axis_1e-16_ohm_m2": 17.5}, "structure": {"cell": {"a": 4.27, "c": 10.423}, "sites": [["Ce", "2a", 0, 0, 0], ["Zn", "4e", 0, 0, 0.3841], ["Ga", "4d", 0, 0.5, 0.25]], "relaxed_in": "r²SCAN", "starting_structure": "a calculated one from the Open Quantum Materials Database"}, "ground_state": {"method": "r²SCAN", "program": "dft", "energy_above_hull_meV_per_atom": 43, "magnetic_order": "antiferromagnetic"}, "notes_on_the_results": {"notes": ["The plasma frequency is 4.74 eV in the ab plane and 4.00 along c, with a root mean square of 4.50. On their own k-mesh, these sums have 0.40 states per eV and atom at the Fermi level.", "The resistivity times λ is 14.8 × 10⁻¹⁶ Ω m² in the ab plane and 17.5 along c, with a harmonic mean of 15.6.", "The remaining notes are on the crystal's structure and ground state.", "The crystal lies 43 meV per atom above another structure of this formula, one built by analogy with a form of SmZn₂Ga₂, in space group I4/mmm too but with its atoms arranged differently."]}, "run_times": {"this_property": ["r²SCAN single point with band energies, 7 runs (10 atoms, 512 k-points, spin-polarised): from 87 s (bands at 320 k-points) to 3.0 min (bands at 1,184 k-points) on 16 vCPUs (Intel Xeon), summing to 14 min.", "BoltzTraP2, band interpolation and Boltzmann transport, 4 runs (10 atoms, 14 bands): from 11 s (80 irreducible k-points) to 21 s (1,184 irreducible k-points) on 4 vCPUs (AMD EPYC), summing to 59 s.", "Together these used 3.9 vCPU-hours."]}}